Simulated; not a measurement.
{"material": "GaN with Dy on 4.17% of the cation sites, stress-free", "wanted": "its permittivity, stiffness and piezoelectric constants", "series": ["GaN with 2 X on cation sites, in a cell of 48 formula units, stress-free: the element X changes", "GaN with n Dy on cation sites, in a cell of 48 formula units, stress-free: the number n changes"], "method": "Plane-wave PAW DFT in our DFT code, at 0 K, in a neutral periodic cell of 48 formula units, Ga46Dy2N48, with a smooth cutoff centred at 570 eV (510 in HSE06). Structures were searched with the learned potential PET-MAD, and relaxed on the forces of r²SCAN+rVV10. The cations are in one fixed quasi-random arrangement. The cell's a and c are relaxed, and it keeps its hexagonal shape. The 4f shell of Dy is held in the core. Values in r²SCAN, PBEsol, LDA and HSE06 are each relaxed again in that functional, on its own lattice. Gaps are between the last filled and the first empty level on four k-points that include Γ, after a search for lower electronic states. Optical permittivities and Born charges are by perturbation theory, on k-points that our DFT code refines. The ions' harmonic response, the stiffness and the Berry phases are by finite differences on a shifted 2×2×2 k-mesh, and in HSE06 on those four points.", "definitions": "Permittivities are relative and at fixed strain, stiffnesses are at fixed field, and piezoelectric constants are the proper ones. All are those of one domain, with no part from moving walls, hopping defects or a change of phase. Axis 3 is c, from a cation to the anion that it bonds along c, and the tensors are averaged about it. d33f = e33/C33 and e31f = e31 − e33·C13/C33 are a clamped film's, kt² = e33²/(e33² + ε₀·ε33·C33), and the sound speed is the longitudinal one at open circuit. The effective polar frequency is that at which one vibration with all the Born charges' strength would give the ions' part of the permittivity. The shifts are means along axis 3, for a field or a strain along it, and linearity is tested only there. Coordinations are Hoppe's effective ones.", "known_errors": ["Mean errors of r²SCAN+rVV10 against measurements at room temperature, with marks that were set beforehand: undoped wurtzites' stiffness, 5% on 15 values (mark 10%); undoped wurtzites' piezoelectric constants, 17% on 6 values (mark 20%); undoped wurtzites' static permittivity, 8% on 5 values (mark 15%); d33 in wurtzite alloys other than AlScN, 57% on 4 values (mark 30%), which misses; their gain in d33, 37% on 6 changes with doping (mark 50%); wurtzites' optical permittivity, 12% on 11 values (mark 10%) and 37% on 5 changes with doping (mark 50%), which misses.", "For GaN alone, the sizes were off by these amounts: static permittivity +0 to +1% (2 values); stiffness −2 to +5% (5 values); optical permittivity +1% (1 value).", "Most alloys' measured values are films' or resonators', and laboratories differ by up to about half, so that error may not all be the method's. Strained films, GaN's piezoelectric constants and hosts other than AlN, GaN and ZnO weren't checked against measurements.", "Against denser k-meshes, in three alloys, the semilocal permittivities, stiffnesses and e33 moved by 0.2% at most, and the shears' e by under 2%.", "In 8 polar cells VASP, along our DFT code's patterns of shifts, differed on average by 12.6% in the ions' part of ε33, 1.2% in e33 and 0.3% in C33.", "In 12 nitride alloys, the standard deviation between two or three quasi-random arrangements was 0 to 8% in e33, 1 to 12% in d33f and 0 to 5% in ε33."], "phases": {"wurtzite": {"static_permittivity_33": {"r²SCAN+rVV10": 10.92, "r²SCAN": 11.01, "PBEsol": 11.57, "LDA": 11.09, "HSE06": 10.66}, "static_permittivity_11": {"r²SCAN+rVV10": 9.82, "r²SCAN": 9.89, "PBEsol": 10.4, "LDA": 10.0, "HSE06": 9.53}, "optical_permittivity_33": {"r²SCAN+rVV10": 5.65, "r²SCAN": 5.64, "PBEsol": 6.15, "LDA": 5.95, "HSE06": 5.31}, "optical_permittivity_11": {"r²SCAN+rVV10": 5.5, "r²SCAN": 5.49, "PBEsol": 5.98, "LDA": 5.79, "HSE06": 5.18}, "e33_C_per_m2": {"r²SCAN+rVV10": 0.88, "r²SCAN": 0.82, "PBEsol": 0.85, "LDA": 0.91, "HSE06": 0.87}, "e31_C_per_m2": {"r²SCAN+rVV10": -0.46, "r²SCAN": -0.43, "PBEsol": -0.44, "LDA": -0.48, "HSE06": -0.44}, "e15_C_per_m2": {"r²SCAN+rVV10": -0.32, "r²SCAN": -0.29, "PBEsol": -0.3, "LDA": -0.33, "HSE06": -0.3}, "d33_pm_per_V": {"r²SCAN+rVV10": 3.4, "r²SCAN": 3.1, "PBEsol": 3.4, "LDA": 3.5, "HSE06": 3.3}, "d31_pm_per_V": {"r²SCAN+rVV10": -1.7, "r²SCAN": -1.6, "PBEsol": -1.7, "LDA": -1.8, "HSE06": -1.6}, "d15_pm_per_V": {"r²SCAN+rVV10": -3.6, "r²SCAN": -3.2, "PBEsol": -3.6, "LDA": -3.7, "HSE06": -3.3}, "d33f_pm_per_V": {"r²SCAN+rVV10": 2.39, "r²SCAN": 2.24, "PBEsol": 2.42, "LDA": 2.44, "HSE06": 2.37}, "e31f_C_per_m2": {"r²SCAN+rVV10": -0.71, "r²SCAN": -0.65, "PBEsol": -0.68, "LDA": -0.74, "HSE06": -0.68}, "thickness_coupling_kt2_percent": {"r²SCAN+rVV10": 2.1, "r²SCAN": 1.9, "PBEsol": 2.0, "LDA": 2.2, "HSE06": 2.1}, "C33_GPa": {"r²SCAN+rVV10": 369, "r²SCAN": 365, "PBEsol": 349, "LDA": 373, "HSE06": 367}, "C11_GPa": {"r²SCAN+rVV10": 342, "r²SCAN": 339, "PBEsol": 323, "LDA": 344, "HSE06": 345}, "C12_GPa": {"r²SCAN+rVV10": 135, "r²SCAN": 131, "PBEsol": 127, "LDA": 137, "HSE06": 132}, "C13_GPa": {"r²SCAN+rVV10": 105, "r²SCAN": 101, "PBEsol": 99, "LDA": 107, "HSE06": 103}, "C44_GPa": {"r²SCAN+rVV10": 90, "r²SCAN": 91, "PBEsol": 85, "LDA": 89, "HSE06": 94}, "sound_speed_along_c_km_per_s": {"r²SCAN+rVV10": 7.74, "r²SCAN": 7.71, "PBEsol": 7.53, "LDA": 7.7, "HSE06": 7.74}, "gap_eV": {"r²SCAN+rVV10": 2.38, "r²SCAN": 2.38, "PBEsol": 1.91, "LDA": 2.14, "HSE06": 3.21}, "lattice_constants_A": {"r²SCAN+rVV10": [3.202, 5.2], "r²SCAN": [3.209, 5.211], "PBEsol": [3.207, 5.21], "LDA": [3.177, 5.164], "HSE06": [3.211, 5.204]}, "what_explains_them_in_r²SCAN+rVV10": {"c_over_a": 1.624, "mean_u": 0.3775, "least_and_most_buckling_of_a_column_A": [0.5, 0.67], "volume_per_cation_site_A3": 23.09, "density_g_per_cm3": 6.3, "by_element": {"Ga": {"coordination": 4.0, "bond_A": 1.948, "bader_charge_e": 1.66, "born_charge_11_33_e": [2.65, 2.77], "shift_against_N_pm_per_MV_per_cm": 0.23, "shift_against_N_pm_per_percent_of_strain": 0.81}, "Dy": {"coordination": 4.0, "bond_A": 2.195, "bader_charge_e": 1.91, "born_charge_11_33_e": [3.08, 3.35], "shift_against_N_pm_per_MV_per_cm": 0.35, "shift_against_N_pm_per_percent_of_strain": 2.92}, "N": {"coordination": 3.9, "bond_A": 1.952, "bader_charge_e": -1.67, "born_charge_11_33_e": [-2.66, -2.8]}}, "effective_polar_frequency_11_33_per_cm": [547, 519], "ions'_part_of_the_permittivity_33": {"linear": 5.27, "between fields of ±1 MV/cm": 5.27}, "with_the_ions_clamped": {"e33_C_per_m2": -0.88, "C33_GPa": 445}, "ions'_part_of_e33_C_per_m2": {"linear": 1.76, "between strains of ±0.5%": 1.76}}}}, "changes": {"from": "GaN, stress-free", "the wurtzite phase's static permittivity along c": {"r²SCAN+rVV10": 0.38, "r²SCAN": 0.38, "PBEsol": 0.38, "LDA": 0.39, "HSE06": 0.38, "methods_agree_on_the_sign": "yes"}, "the wurtzite phase's e33, in C/m²": {"r²SCAN+rVV10": 0.09, "r²SCAN": 0.09, "PBEsol": 0.1, "LDA": 0.1, "HSE06": 0.1, "methods_agree_on_the_sign": "yes"}, "the wurtzite phase's d33 with its plane clamped, in pm/V": {"r²SCAN+rVV10": 0.43, "r²SCAN": 0.42, "PBEsol": 0.46, "LDA": 0.46, "HSE06": 0.45, "methods_agree_on_the_sign": "yes"}, "the wurtzite phase's thickness coupling kt², in %": {"r²SCAN+rVV10": 0.5, "r²SCAN": 0.5, "PBEsol": 0.5, "LDA": 0.5, "HSE06": 0.5, "methods_agree_on_the_sign": "yes"}, "the wurtzite phase's C33, in GPa": {"r²SCAN+rVV10": -35, "r²SCAN": -34, "PBEsol": -33, "LDA": -36, "HSE06": -34, "methods_agree_on_the_sign": "yes"}}, "r²SCAN+rVV10_structure_of_the_wurtzite_phase": {"cell_A": [[9.607, 0.0, 0.0], [0.0, 11.093, 0.0], [0.0, 0.0, 10.4]], "fractional_positions": {"Ga": "0.9997 0.0014 0.9999; 0.1651 0.2519 0.9996; 0.0026 0.1674 0.2505; 0.1657 0.4190 0.2500; 0.9973 0.9989 0.5000; 0.1650 0.2569 0.5000; 0.0007 0.1667 0.7492; 0.1665 0.4176 0.7500; 0.9995 0.4999 0.0000; 0.1663 0.7478 0.0003; 0.0023 0.6672 0.2501; 0.1616 0.9135 0.2455; 0.9971 0.4994 0.5000; 0.1621 0.7455 0.4995; 0.0007 0.6657 0.7502; 0.1654 0.9154 0.7554; 0.3324 0.0009 0.0022; 0.5007 0.2501 0.0000; 0.3306 0.1731 0.2464; 0.4992 0.4118 0.2496; 0.5017 0.2557 0.4996; 0.3327 0.1684 0.7549; 0.4985 0.4160 0.7504; 0.3332 0.4999 0.0002; 0.4952 0.7510 0.9956; 0.3293 0.6675 0.2501; 0.5003 0.9184 0.2447; 0.3336 0.5006 0.4991; 0.5032 0.7460 0.5059; 0.3319 0.6658 0.7493; 0.5010 0.9176 0.7554; 0.6681 0.0011 0.9999; 0.8341 0.2487 0.0000; 0.6667 0.1660 0.2496; 0.8348 0.4102 0.2494; 0.6705 0.9983 0.4990; 0.8336 0.2478 0.4999; 0.6665 0.1667 0.7493; 0.8349 0.4146 0.7508; 0.6671 0.4945 0.9962; 0.8381 0.7531 0.9963; 0.8381 0.9216 0.2498; 0.6696 0.4970 0.5067; 0.8351 0.7511 0.5057; 0.6675 0.6660 0.7523; 0.8337 0.9184 0.7500", "Dy": "0.3338 0.0008 0.4941; 0.6666 0.6667 0.2473", "N": "0.0018 0.0043 0.1867; 0.1642 0.2542 0.1868; 0.0020 0.1665 0.4393; 0.1644 0.4216 0.4380; 0.0013 0.0000 0.6887; 0.1669 0.2510 0.6888; 0.0007 0.1670 0.9371; 0.1664 0.4178 0.9381; 0.9978 0.5003 0.1885; 0.1659 0.7474 0.1871; 0.9960 0.6637 0.4387; 0.1472 0.9052 0.4305; 0.9994 0.4995 0.6882; 0.1662 0.7500 0.6881; 0.0009 0.6653 0.9370; 0.1657 0.9153 0.9432; 0.3299 0.0035 0.1946; 0.5001 0.2473 0.1869; 0.3328 0.1895 0.4311; 0.5029 0.4209 0.4385; 0.3325 0.0003 0.7064; 0.4994 0.2496 0.6884; 0.3324 0.1682 0.9425; 0.4978 0.4157 0.9373; 0.3343 0.5000 0.1892; 0.4794 0.7588 0.1788; 0.3339 0.6676 0.4395; 0.5205 0.9039 0.4298; 0.3332 0.4997 0.6873; 0.4994 0.7507 0.6940; 0.3313 0.6651 0.9361; 0.5008 0.9187 0.9419; 0.6686 0.0004 0.1872; 0.8353 0.2454 0.1884; 0.6654 0.1660 0.4385; 0.8331 0.4136 0.4386; 0.6661 0.0000 0.6879; 0.8336 0.2487 0.6878; 0.6668 0.1672 0.9376; 0.8356 0.4145 0.9376; 0.6674 0.4791 0.1808; 0.8527 0.7617 0.1810; 0.6705 0.6629 0.4596; 0.8342 0.9164 0.4386; 0.6673 0.4978 0.6943; 0.8347 0.7511 0.6934; 0.6673 0.6662 0.9440; 0.8338 0.9193 0.9367"}}, "run_times": ["one phase's search with PET-MAD, and its r²SCAN+rVV10 relaxations in our DFT code, 2 runs (96 atoms): 72 to 163 s each on 8 vCPUs (AMD EPYC).", "r²SCAN+rVV10 relaxations and responses to fields and strains, for 1 phase, in our DFT code (96 atoms): 11,853 s on 16 vCPUs (Intel Xeon).", "the phases relaxed again in r²SCAN, in our DFT code, with steps from PET-MAD (96 atoms): 76 s on 8 vCPUs (Intel Xeon).", "r²SCAN relaxations and responses to fields and strains, for 1 phase, in our DFT code (96 atoms): 2,832 s on 16 vCPUs (AMD EPYC).", "the phases relaxed again in PBEsol, in our DFT code, with steps from PET-MAD (96 atoms): 99 s on 8 vCPUs (Intel Xeon).", "PBEsol relaxations and responses to fields and strains, for 1 phase, in our DFT code (96 atoms): 3,192 s on 16 vCPUs (Intel Xeon).", "the phases relaxed again in LDA, in our DFT code, with steps from PET-MAD (96 atoms): 59 s on 8 vCPUs (AMD EPYC).", "LDA relaxations and responses to fields and strains, for 1 phase, in our DFT code (96 atoms): 2,322 s on 16 vCPUs (Intel Xeon).", "HSE06 relaxations and responses to fields and strains, for 1 phase, in our DFT code (96 atoms): 17,285 s on 16 vCPUs (Intel Xeon)."]}